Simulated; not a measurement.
{"formula": "TcO3F", "space_group": "P2_1/c", "property": "Seebeck coefficient against doping and temperature", "of": {"carriers": "electrons"}, "method": {"name": "Boltzmann equation at a constant relaxation time, on r²SCAN's bands with spin–orbit coupling and without rVV10", "program": "The DFT code and BoltzTraP2 26.3.1", "known_error": "In our only tests with gaps over 1 eV in r²SCAN, on three oxides and TiCoSb, whose gaps reach 2.2 eV, it fell short of all 14 measured coefficients, typically by a third. Our checks add no k-points between the lines that a note describes, so a value can occasionally be off by several times what they show, above all where many bands cross near an edge, as in a supercell."}, "notes": ["Each mass is that of one parabolic band with as many electrons and the same conductivity or Seebeck coefficient.", "The values without an axis are for grains of all orientations side by side. In so low a symmetry the axes are the conductivity's principal ones, which are found anew at each doping and temperature.", "While one sign of carrier conducts, the coefficient depends on how the relaxation time changes with energy, and not on its length. The second set of values has scattering in proportion to the density of states, which in doped crystals missed measurements by more, nearly always falling short, and sometimes had the wrong sign.", "Doping only moves the Fermi level in the static crystal's bands, which is crude at 10²¹ per cm³. Phonon drag and polarons are left out, and whether the crystal can be so doped or so heated isn't calculated.", "The remaining notes are on the crystal's structure and ground state.", "The gap in r²SCAN+rVV10 is typically 20 to 30% too narrow, by our tests."], "caution": "Some of these results are doubtful; see the notes after them.", "structure": {"cell": {"a": 5.683, "b": 4.994, "c": 9.182, "beta": 93.9}, "sites": [["Tc", "4e", 0.1785, 0.0761, 0.3603], ["O", "4e", 0.0408, 0.215, 0.2049], ["O", "4e", 0.2923, 0.1607, 0.9512], ["O", "4e", 0.4092, 0.5928, 0.8053], ["F", "4e", 0.1579, 0.6388, 0.0455]], "relaxed_in": "r²SCAN+rVV10", "starting_structure": "a measured one from the Crystallography Open Database"}, "values": {"net_doping_per_cm3": [1e+18, 1e+19, 1e+20, 1e+21], "seebeck_coefficient_microvolt_per_K": {"300 K": [-714, -516, -319, -138], "600 K": [-789, -591, -393, -198], "900 K": [-819, -621, -422, -224]}, "seebeck_coefficient_with_scattering_by_density_of_states_microvolt_per_K": {"300 K": [-666, -468, -272, -96], "600 K": [-753, -554, -357, -167], "900 K": [-794, -596, -398, -202]}, "seebeck_coefficient_by_axis_microvolt_per_K": {"best conducting": {"300 K": [-702, -504, -307, -126], "600 K": [null, null, -422, -225], "900 K": [-839, -640, -442, -242]}, "second": {"300 K": [-745, -547, -350, -166], "600 K": [null, null, -377, -181], "900 K": [-803, -605, -406, -207]}, "third": {"300 K": [-693, -495, -297, -108], "600 K": [-758, -560, -362, -165], "900 K": [-798, -600, -402, -204]}}, "conductivity_over_relaxation_time_1e18_per_ohm_m_s": {"300 K": [0.0057, 0.057, 0.56, 4.9], "600 K": [0.0042, 0.042, 0.41, 3.8], "900 K": [0.0032, 0.032, 0.32, 3.0]}, "conductivity_over_relaxation_time_by_axis_1e18_per_ohm_m_s": {"best conducting": {"300 K": [0.008, 0.08, 0.78, 6.3], "600 K": [0.0052, 0.052, 0.52, 5.1], "900 K": [0.0045, 0.045, 0.45, 4.4]}, "second": {"300 K": [0.0055, 0.055, 0.55, 5.5], "600 K": [0.0052, 0.052, 0.51, 4.5], "900 K": [0.0037, 0.037, 0.37, 3.4]}, "third": {"300 K": [0.0038, 0.037, 0.36, 2.8], "600 K": [0.0022, 0.022, 0.21, 1.8], "900 K": [0.0015, 0.015, 0.15, 1.3]}}, "fermi_level_above_the_conduction_band_bottom_eV": {"300 K": [-0.16, -0.1, -0.04, 0.04], "600 K": [-0.37, -0.25, -0.13, 0.0], "900 K": [-0.6, -0.42, -0.25, -0.06]}, "conductivity_mass_in_electron_masses": {"300 K": [4.9, 4.9, 5.0, 5.8], "600 K": [6.8, 6.8, 6.8, 7.4], "900 K": [8.7, 8.7, 8.7, 9.3]}, "seebeck_mass_in_electron_masses": {"300 K": [5.5, 5.5, 5.5, 5.4], "600 K": [4.9, 4.9, 4.9, 4.7], "900 K": [4.1, 4.1, 4.1, 3.9]}, "highest_power_factor_over_relaxation_time_1e10_W_per_m_K2_s": {"300 K": 9.5, "600 K": 15, "900 K": 15}, "doping_at_that_power_factor_per_cm3": {"300 K": 7e+20, "600 K": 1e+21, "900 K": 1e+21}, "seebeck_coefficient_at_that_power_factor_microvolt_per_K": {"300 K": -165, "600 K": -198, "900 K": -224}, "gap_of_these_bands_eV": 2.87}, "ground_state": {"method": "r²SCAN+rVV10", "program": "dft", "energy_above_hull_meV_per_atom": 0, "magnetic_order": "none"}, "notes_on_the_results": {"notes": ["The bands have a gap of 2.87 eV, against a gap of 2.88 eV without spin–orbit coupling.", "Within 0.3 eV of their bottom, the conduction bands have minima at a point near k = (0.43, 0, 0.37) (2 valleys) and at the zone-boundary point k = (0.5, 0.5, 0) (one valley, 0.24 eV higher). Here k is in the reciprocal axes of the conventional cell. Valleys with a barrier of under 15 meV between them count as one. Where two bands cross, the interpolation can make the crossing look like a valley.", "The sums count the calculated bands' states within 1.2 eV of the band edges, with BoltzTraP2's limit on the Fermi function's argument (fd._FD_XMAX) set to 60. For the second set, our script finds the mean squared velocity at each energy in bins of 0.005 meV, on up to eight randomly shifted k-meshes.", "BoltzTraP2 interpolated the bands from 382 k-points that symmetry leaves distinct, and misses further points near the edges by about 1 meV. The crystal's lattice planes lie up to 9.2 Å apart, so each k-point near a band edge was put on a line of 12 across the zone, at right angles to those planes. As a check, the sums were repeated with lines of half as many, and with a Fourier series that is smoother from one line to the next, each time with other random shifts. That changes the given tables of Seebeck coefficients and conductivities by 3% or less, with a coefficient's size taken as at least 86 μV/K and at most 500. Any that it changes by over 5%, or doesn't give, is null, as is an axis's coefficient wherever its conductivity is. So is any mass or power factor that rests on one, or itself changes by over 10%, or whose best doping isn't settled.", "The highest power factor is sought among the dopings of 10¹⁷ to 10²¹ per cm³ that give the coefficient the carriers' own sign, and leave the Fermi level within 0.5 eV of the gap. At 600 and 900 K it is still rising at one of those limits."]}, "run_times": {"this_property": ["r²SCAN single point (20 atoms, 36 k-points): 8 s on 4 vCPUs (AMD EPYC).", "r²SCAN single point (20 atoms, 150 k-points): 10 s on 16 vCPUs (AMD EPYC).", "r²SCAN single point with band energies, 2 runs (20 atoms, 36 k-points): 6 s (bands at 40 k-points) and 8 s (bands at 92 k-points) on 16 vCPUs (AMD EPYC).", "r²SCAN single point with band energies (20 atoms, 36 k-points, bands at 25 k-points): 17 s on 4 vCPUs (AMD EPYC).", "r²SCAN+SOC single point with band energies, 3 runs (20 atoms, 36 k-points): from 11 s (bands at 5 k-points) to 37 s (bands at 73 k-points) on 16 vCPUs (AMD EPYC), summing to 73 s.", "r²SCAN+SOC single point with band energies, 2 runs (20 atoms, 36 k-points, bands at 151 k-points): 1.9 to 2.0 min each on 16 vCPUs (Intel Xeon).", "BoltzTraP2, band interpolation and Boltzmann transport, 3 runs (20 atoms, 25 bands): from 21 s (382 irreducible k-points) to 29 s (205 irreducible k-points) on 4 vCPUs (AMD EPYC), summing to 77 s.", "BoltzTraP2, band interpolation and search for valleys (20 atoms, 25 bands, 86 irreducible k-points): 4 s on 4 vCPUs (AMD EPYC).", "Together these used 95 vCPU-minutes."]}}